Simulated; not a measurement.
{"formula": "YRuRh", "space_group": "Imma", "property": "Mössbauer parameters", "of": {"nucleus": "99Ru"}, "method": {"name": "r²SCAN", "program": "dft", "known_error": "In our tests its isomer shifts missed 11 measured ones by 0.06 mm/s on average, of a range of 1.9."}, "notes": ["The parameters are for atoms at rest. Velocities are for the γ ray of 89.4 keV. The coupling is eQVzz, for the excited level's tabulated quadrupole moment Q of +231 mb (Stone, IAEA, INDC(NDS)-0833, 2021).", "The isomer shift is against Ru metal, from the density at the nucleus by a straight line that is fitted to the measured shifts of 11 sites. Four of those are complex ions, which we calculated in salts of our own choice. We haven't compared this nucleus's calculated couplings with measured ones."], "structure": {"cell": {"a": 4.987, "b": 5.407, "c": 7.857}, "sites": [["Y", "4e", 0, 0.25, 0.6205], ["Ru", "4c", 0.25, 0.25, 0.25], ["Rh", "4a", 0, 0, 0]], "relaxed_in": "r²SCAN", "starting_structure": "a calculated one from the Alexandria database"}, "values": {"sites": {"Ru": {"isomer_shift_mm_per_s": 0.15, "quadrupole_coupling_mm_per_s": 0.73, "Vzz_1e21_V_per_m2": 9.4, "asymmetry": 0.45, "Vzz_axis": "at 14° to its shortest bond (to Ru)"}}}, "ground_state": {"method": "r²SCAN", "program": "dft", "energy_above_hull_meV_per_atom": 43, "magnetic_order": "none"}, "notes_on_the_results": {"notes": ["By Löwdin's projections, Ru's d orbitals hold 7.31 electrons, and dxy + dx²−y² − (dxz + dyz)/2 − dz² is +0.21, with z along the axis of Vzz. These counts move charge from anions to cations, so they compare only between sites with like neighbours, and to about 0.03 electron. A positive imbalance makes Vzz more positive, but uneven p orbitals, which aren't counted, often outweigh it."]}, "run_times": {"this_property": ["r²SCAN single point with electric field gradients (6 atoms, 3,888 k-points): 13 s on 16 vCPUs (AMD EPYC).", "r²SCAN single point with electric field gradients (6 atoms, 1,728 k-points): 27 s on 4 vCPUs (AMD EPYC).", "r²SCAN single point (6 atoms, 10×10×10 k-mesh): 28 s on 4 vCPUs (AMD EPYC).", "Together these used 7.1 vCPU-minutes."]}}